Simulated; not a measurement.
{"formula": "La2Pd5Zn2", "space_group": "P4/mmm", "property": "relaxed structure and formation energy", "method": {"name": "r²SCAN", "program": "dft", "known_error": "On alloys and other crystals with few anions or none in our tests, it missed measured formation enthalpies by 0.05 eV per atom and volumes by 1.5% on average. Its competing phases and elements may have used any of our builds. Put on one zero, their energies agreed within 0.13 meV per atom in nine of ten, but about one magnetic run in fifty ended in another state."}, "notes": ["A learned potential took the relaxation's first steps, and DFT finished it. No distortion of lower symmetry was looked for, except any that an order of spins or orbitals brings, so the crystal may be unstable against one.", "The hull is built from a list of measured and predicted phases of these elements, in the same method. Most of those were relaxed by a learned potential and then loosely by DFT, which in a few left the potential's cell as it was.", "In our tests the cohesive energies of 22 transition metals missed by 0.4 eV per atom on average, and a compound carries its elements' errors in proportion.", "The states at the Fermi level are averaged over about 0.1 eV.", "A label such as La1 counts that element's sites, in the structure's order.", "The formation energy is relative to double hcp La, fcc Pd (ferromagnetic in r²SCAN, unlike the real metal; the moments lower that metal by about 10 meV per Pd atom) and hcp Zn.", "Our list of phases has no other structure of this formula, so none was compared."], "structure": {"cell": {"a": 4.27, "c": 9.318}, "sites": [["La", "1a", 0, 0, 0], ["La", "1b", 0, 0, 0.5], ["Pd", "1c", 0.5, 0.5, 0], ["Pd", "4i", 0, 0.5, 0.2245], ["Zn", "2h", 0.5, 0.5, 0.3655]], "relaxed_in": "r²SCAN", "before_relaxation": {"source": "a calculated one from the Alexandria database", "space_group": "P4/mmm", "cell": {"a": 4.278, "c": 9.472}, "sites": [["La", "1a", 0, 0, 0], ["La", "1b", 0, 0, 0.5], ["Pd", "1c", 0.5, 0.5, 0], ["Pd", "4i", 0, 0.5, 0.2241], ["Zn", "2h", 0.5, 0.5, 0.3678]]}}, "values": {"formation_energy_eV_per_atom": -0.72, "energy_above_hull_meV_per_atom": 72, "cohesive_energy_eV_per_atom": 4.2, "band_gap_eV": 0.0, "states_at_fermi_level_per_eV_per_atom": 0.44, "unenhanced_sommerfeld_coefficient_mJ_per_K2_per_mol_of_atoms": 1.05, "density_g_per_cm3": 9.19, "volume_Å3_per_atom": 18.88, "magnetic_order": "none", "dimensions_of_bonding": 3, "is_polar": false, "nearest_neighbours_Å": {"Pd–Zn": 2.51, "Zn–Zn": 2.51, "La–Pd": 2.99, "Pd–Pd": 2.99, "La–Zn": 3.27}, "neighbours": {"La1": "12 Pd (8 at 2.99 and 4 at 3.02 Å) [cuboctahedron]", "La2": "8 Zn at 3.27 Å and 8 Pd at 3.34 Å", "Pd1": "8 Pd at 2.99 Å and 4 La at 3.02 Å", "Pd2": "2 Zn at 2.51 Å (117° apart), 4 La (2 at 2.99 and 2 at 3.34 Å) and 6 Pd (2 at 2.99 and 4 at 3.02 Å) [distorted cuboctahedron]", "Zn": "1 Zn at 2.51 Å, 4 Pd at 2.51 Å and 4 La at 3.27 Å"}, "lowest_mixture_of_other_formulas": [{"formula": "La6Pd13Zn4", "space_group": "Im-3m", "share_of_atoms": 0.852, "formation_energy_eV_per_atom": -0.825, "structure_is_from": "the Materials Project"}, {"formula": "PdZn", "space_group": "P4/mmm", "share_of_atoms": 0.148, "formation_energy_eV_per_atom": -0.596, "structure_is_from": "the Materials Project"}], "energy_above_that_mixture_meV_per_atom": 72}, "notes_on_the_results": {"notes": ["No lower state came from starting with parallel spins."]}, "run_times": {"relaxation_and_ground_state": ["The learned potential PET-MAD, first guess at the structure, which DFT may not use (9 atoms): 17 s on 4 vCPUs (AMD EPYC).", "r²SCAN single point, 5 runs (9 atoms): from 9 s (192 k-points, light settings) to 31 s (512 k-points) on 4 vCPUs (Intel Xeon), summing to 83 s.", "r²SCAN relaxation (9 atoms, 216 k-points, 5 steps): 21 s on 4 vCPUs (Intel Xeon).", "r²SCAN single point with band energies (9 atoms, 294 k-points, bands at 144 k-points): 6 s on 16 vCPUs (AMD EPYC).", "Together these used 9.7 vCPU-minutes."]}}